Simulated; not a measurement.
{"formula": "Ca2Ir5B4", "space_group": "Fmmm", "property": "surface energy and work function", "of": {"face": "(1 1 1)", "terminations": ["Ir, with Ca at 0.62 Å beneath it as cut", "Ca, with B at 0.31 Å beneath it as cut"]}, "method": {"name": "r²SCAN on a slab", "program": "dft", "known_error": "In our r²SCAN tests, work functions were 0.2 eV too low on average and up to 0.7 (37 faces of 16 crystals), and five elements' mean surface energies within 21% of measurement; compounds' are untested."}, "notes": ["The surface stress is rough: in our test on one face of a metal, it went from 0.8 to 1.9 N/m with the mesh and the thickness.", "The slab's two sides differ, so its energy and stress are their means, and any pair of numbers is in the order of the terminations.", "The slab is bare and stoichiometric. A learned potential (PET-OMat) chose its cut and starting positions, from which r²SCAN relaxed it, with its middle held. A reconstruction may have been missed, and no other thickness was tried.", "The values leave out spin–orbit coupling."], "values": {"mean_surface_energy_J_per_m2": 2.16, "work_function_eV": [4.05, 3.33], "mean_tensile_surface_stress_averaged_over_directions_N_per_m": 1.2, "outer_atoms_move_out_from_slab_middle_A": [{"Ir": -0.17}, {"Ca": -0.1}]}, "structure": {"cell": {"a": 5.499, "b": 9.816, "c": 11.273}, "sites": [["Ca", "8i", 0, 0, 0.3597], ["Ir", "4a", 0, 0, 0], ["Ir", "8e", 0.25, 0.25, 0], ["Ir", "8f", 0.25, 0.25, 0.25], ["B", "16m", 0, 0.1586, 0.1319]], "relaxed_in": "r²SCAN", "starting_structure": "a calculated one, made by putting other elements into a structure from the Materials Project or the Crystallography Open Database and relaxing it with the learned potential PET-OMat", "slab": {"atoms": 33, "thickness_A": 13.2, "surface_cell": {"a": 5.63, "b": 6.27, "gamma": 77.6}}}, "ground_state": {"method": "r²SCAN", "program": "dft", "energy_above_hull_meV_per_atom": 10, "magnetic_order": "none"}, "notes_on_the_results": {"notes": ["The cut breaks 23.2 Ca–Ir (3.07 to 3.23 Å), 11.6 Ca–B (3.16 Å), 11.6 Ir–B (2.11 to 2.21 Å), 11.6 Ir–Ir (2.75 to 2.82 Å) and 5.8 Ca–Ca (3.16 to 3.70 Å) bonds per nm², besides 5.8 Ca–B (3.35 Å) contacts, for the two new faces together.", "Another cut of this face gives 2.13 J/m²."]}, "run_times": {"this_property": ["The learned potential PET-OMat, first guess at the structure, which DFT may not use (11 atoms): 17 s on 4 vCPUs (Intel Xeon).", "The learned potential PET-OMat, screening and relaxations of candidate slabs, 3 runs (at most 112 atoms): from 74 s (1 face) to 7.4 min (13 faces) on 16 vCPUs (AMD EPYC), summing to 10 min.", "r²SCAN relaxation in a fixed cell, 6 runs (cell with vacuum): from 23 s (22 atoms, 49 k-points, 4 steps) to 2.0 min (33 atoms, 42 k-points, 8 steps) on 16 vCPUs, summing to 6.7 min.", "r²SCAN single point, 12 runs: from 13 s (11 atoms, 1,400 k-points) to 3.1 min (33 atoms, 90 k-points, cell with vacuum) on 16 vCPUs, summing to 12 min.", "Together these used 7.7 vCPU-hours.", "These runs were for 6 cuts of its faces together."]}}